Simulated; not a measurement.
{"material": "amorphous SiO₂/largely crystalline HfO₂ with an oxide layer of 75% Sr and 25% Mo", "family": "dipole layers between amorphous silica and largely crystalline hafnia", "design": {"dopant": "Sr", "codopant": "Mo", "share": 25}, "added_cations_1e14_per_cm2": {"Mo": 1.81, "Sr": 5.44}, "method": "Learned potentials made this structure. NEP89 quenched the two films, and PET-MAD relaxed them, and then, with every mass set to 25 u, melted the middle of the stack at 5000 K, held it at 3200 K for 4.5 ps, cooled it to 1400 K in 9 ps and then to 100 K, and relaxed it. r²SCAN in our DFT code at 500 eV (PAW, Γ point, dipole correction) then relaxed it for up to 12 steps, towards 0.12 eV/Å. Atoms tagged 0 stayed where the potentials put them, and those tagged 2 moved as one body. The undoped stacks' and crystalline oxides' values were calculated beforehand in our DFT code, with the same PAW files. A threshold shift is the vacuum step of a blank, which is the same stack with a layer of HfO₂, less this stack's.", "check_against_measurements": {"summary": "This method missed its check against measured shifts twice. At first, against the stack with no layer, only three of La, Al, Y, Mg and Sc had the right sign, where four were asked. The blank was brought in after that, and Ti, Ta, Sr and three lanthanides were tried, the last with Y standing in for them in the melt. Differences between layers were then 0.32 V off (root mean square), where 0.25 was allowed and predicting no change gives 0.44. Against the blank, ten of the 11 shifts were too negative, and two of the three measured as positive weren't reproduced. The most negative shift was about twice the largest reported for it, and for the four new elements with negative measured shifts, differences were no better than predicting none. So the check supports a large change's direction, and not its size. Most measured doses are unknown, and two values are inferred from abstracts. The other elements, and the gap, thickness and energy, are unchecked.", "properties": {"threshold shift": {"bar": "missed, with differences between layers 0.32 V off, where 0.25 was allowed and predicting no change gives 0.44, and two of three measured positive shifts not reproduced", "least_change_taken_as_resolved": "0.75 V"}}}, "limits": "There is no silicon channel, gate metal or fixed charge, and the layer was put at the interface by hand. The potentials have no explicit long-range electrostatics. PET-MAD's energies favour large dipoles more than r²SCAN's do, so it probably exaggerates differences between layers. The slab's free faces can set its gap. The melt's height is fixed by an assumed volume for each oxide, which the added thickness mostly repeats.", "zero_of_the_shifts": "The blank only adds HfO₂ to HfO₂, which should shift nothing, yet its vacuum step lies 0.26 ± 0.05 V from that of the stack with no layer, for an unknown cause. So the zero of these shifts is unsure by about that much, and those from the blank were mostly more negative than the measured ones.", "cells": 127, "threshold_shift_V": {"mean": -0.851, "standard_error": 0.081}, "added_thickness_angstrom": {"mean": 2.967, "standard_error": 0.025}, "slab_gap_r2SCAN_plus_HSE06_opening_eV": {"mean": 3.585, "standard_error": 0.047}, "energy_per_cation_from_crystalline_oxide_eV": {"mean": -1.025, "standard_error": 0.029}, "single_cells_shifts_V": [-1.24, -1.03, -0.45, -2.34, -2.36, -0.38, -1.03, -1.37, -1.59, -1.42, -0.81, -0.09, -1.22, -2.65, 1.17, 0.11, -1.97, -0.93, 0.72, 0.21, -1.83, -1.23, -0.81, -0.38, 0.67, -0.57, 0.27, -1.29, -0.6, -1.32, -2.83, -0.53, -0.11, 0.06, -1.86, -1.2, -1.63, -1.36, -0.81, -0.9, -1.9, -1.06, -0.29, -3.03, -0.86, 1.14, -0.24, 1.66, -1.32, -1.28, -1.94, 0.71, -2.04, 0.2, -1.69, -0.59, -0.57, 0.5, -3.48, -0.7, -0.49, -2.08, -0.83, -1.57, -0.58, -0.45, 0.02, -1.45, -0.7, -1.48, 0.89, -1.37, -1.32, -1.27, -1.96, -1.5, -0.97, -1.55, -1.05, -1.1, -0.84, -0.88, -0.68, -0.83, -1.47, -1.02, -0.3, -0.34, -1.63, -0.45, -0.62, -0.7, -0.35, -0.36, -1.35, -1.89, -0.17, -3.08, 0.95, -0.81, -2.71, -0.69, -0.53, -0.54, -0.69, -0.17, 0.2, -0.48, 1.01, -0.46, -1.04, -0.62, -0.55, -0.3, 0.03, -2.6, -1.16, -0.25, -0.56, -1.77, 0.05, -0.1, -0.99, -0.72, -0.06, -0.4, -0.66], "report": "Means over 127 cells, each ± its standard error. Learned potentials melted, quenched and relaxed them, and r²SCAN relaxed their middles further.\nLeft out: 1 because the gap was under 0.2 eV.\nThreshold shift from the blank: −0.85 ± 0.08 V. Single cells scatter by 0.91 V, with quartiles of −1.36, −0.81 and −0.36 V.\nThat is a dipole of −0.31 ± 0.03 D for each added cation, counted positive where the hafnia's side is positive.\nFrom the stack with no layer, the shift would be −0.59 ± 0.09 V. The check against measurements didn't settle which zero is better.\nFormal ionic charges on the same atoms, with no electronic screening, would give −0.51 ± 0.32 V from the blank.\nIn 4 of the cells, HSE06 at fixed atoms moves the shift by −0.03 ± 0.02 V. That isn't included.\nNo measured shift was compared for Mo.\nMeasured with Sr alone, in other stacks: the most negative of five caps of unknown dose (Kirsch et al., Applied Physics Letters, 2008), whose shifts were 0.25 to 0.6 V in size (Sivasubramani et al., VLSI Symposium 2007).\nMo: effective coordination number 4.1, with Mo–O bonds of 1.80 Å. Of its oxygens, 14% also bind Si and 41% Hf. Its depths have a standard deviation of 1.3 Å.\nSr: effective coordination number 5.3, with Sr–O bonds of 2.53 Å. Of its oxygens, 45% also bind Si and 48% Hf. Its depths have a standard deviation of 2.2 Å.\nAgainst the stack with no layer, Si–O–Si bridges change by −0.5 ± 0.2 a cell, and oxygens on just one Si by +1.2 ± 0.4. Against the blank, whose HfO₂ itself opens about two bridges, they change by +1.5 ± 0.2 and −2.9 ± 0.4.\nThickness added to the stack with no layer: +2.97 ± 0.02 Å. The melt was held 2.97 Å taller, by an assumed 40.9 Å³ for each added cation with its oxygen, so this thickness mostly repeats an input.\nGap of the whole slab: 3.58 ± 0.05 eV, against 5.09 in the blank. It is r²SCAN's mean of 2.50 eV, plus the 1.08 eV that HSE06 adds in 4 of the cells.\nIn r²SCAN the highest filled state lies 95% on O, with 31% in the two unmelted outer layers. In r²SCAN the lowest empty state lies 56% on Mo, 40% on O, with 1% in the two unmelted outer layers. A state's shares are as our DFT code divides it among the atoms, and another division would give other shares.\nEnergy to take in a cation from MoO₃ (space group 52, relaxed in r²SCAN in VASP) and SrO (space group 225, relaxed in r²SCAN in VASP): −1.02 ± 0.03 eV. It includes what the fast quench leaves in the glass.\nr²SCAN's root mean square force on the melted atoms was 0.25 eV/Å before it relaxed them. The largest force left in a cell has a median of 0.10 eV/Å, and is at most 2.40.", "run_times": ["melt and quench of 2 cells with the learned potential PET-MAD, 64 runs (164 atoms): 2,013 to 4,847 s each on 4 vCPUs (AMD EPYC, Intel Xeon).", "r²SCAN relaxation in our DFT code, 128 runs (164 atoms): 104 to 1,006 s each on 16 vCPUs (AMD EPYC, Intel Xeon).", "HSE06 single point in our DFT code, 4 runs (164 atoms): 482 to 941 s each on 16 vCPUs (AMD EPYC, Intel Xeon)."]}